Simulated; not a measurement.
{"formula": "LaS", "space_group": "Fm-3m", "property": "the optical frequencies, with the atoms that move in each", "method": {"name": "lattice dynamics at Γ, starting from the crystal as relaxed in r²SCAN+rVV10", "program": "our DFT code", "run_in": "r²SCAN+rVV10", "as_run": ["Our DFT code calculated the vibrations at Γ from displacements in r²SCAN+rVV10, for the relaxed crystal."], "in_general": "The harmonic frequencies at the zone centre of the primitive cell are calculated in the ground state's own method and magnetic order, for a metal or an insulator. They leave out the longitudinal shift, anharmonicity and the rest of the zone, so they can't show that a crystal is stable. Against 15 or more crystals' measurements, r²SCAN's and HSE06's highest frequency was typically 2 or 3% off, more if soft. Our DFT code gives the force constants, or VASP the forces on displaced atoms, from which our own scripts take them. The scripts impose the crystal's symmetry and the acoustic sum rule, and find the modes."}, "notes": ["Our DFT code calculated the vibrations at Γ from displacements in r²SCAN+rVV10, for the relaxed crystal."], "structure": {"cell": {"a": 5.866}, "sites": [["La", "4a", 0, 0, 0], ["S", "4b", 0.5, 0.5, 0.5]], "relaxed_in": "r²SCAN+rVV10", "starting_structure": "a measured one from the Crystallography Open Database"}, "values": {"lowest_optical_vibration_at_Γ_in_cm⁻¹": 264, "highest_vibration_at_Γ_without_the_longitudinal_shift_in_cm⁻¹": 264}, "notes_on_the_results": {"notes": ["Optical vibrations at Γ in cm⁻¹: 264 (×3). Its kinetic energy is 81% S and 19% La.", "Each element's frequency in cm⁻¹, if one of its atoms moved in every primitive cell, all in step, with the other atoms held, as a root mean square over sites and directions: La 115 and S 238. The root mean square of all the frequencies at Γ, with the three acoustic ones as zero, is 187 cm⁻¹."]}, "run_times": {"this_calculation": ["Our DFT code, r²SCAN+rVV10 finite-difference Γ-point phonons with their ground state (2 atoms, 16×16×16 k-mesh): 36 s on 16 vCPUs (Intel Xeon)."]}}